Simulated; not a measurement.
{"formula": "MoB2", "space_group": "R-3m", "property": "core-level binding energy in X-ray photoemission", "of": {"line": "Mo 3d5/2"}, "method": {"name": "HSE06 without the valence electrons' spin–orbit coupling, with a core electron lifted to the Fermi level on one atom in a supercell of 96 atoms, and the valence electrons relaxed (ΔSCF)", "program": "dft", "known_error": "In our tests without moments, this calculation in HSE06 put 15 measured lines of elements past Ti too low by 0.4 to 2.8 eV, so only differences between one element's crystals should be set against measurements."}, "notes": ["The energies are the calculation's own, with no measured line to set their scale. In the supercell, the DFT code's search for a lower state of the electrons was off. Satellites, vibrations and surfaces are left out."], "values": {"binding_energy_from_the_fermi_level_eV": 227.1, "counted_from": "the Fermi level"}, "structure": {"cell": {"a": 3.014, "c": 20.861}, "sites": [["Mo", "6c", 0, 0, 0.0755], ["B", "6c", 0, 0, 0.1816], ["B", "6c", 0, 0, 0.3322]], "relaxed_in": "r²SCAN", "starting_structure": "a calculated one from the Materials Project"}, "ground_state": {"method": "r²SCAN", "program": "dft", "energy_above_hull_meV_per_atom": 0, "magnetic_order": "none"}, "notes_on_the_results": {"notes": ["The same calculation in plain r²SCAN gives 228.60 eV. Part of that difference is the core's own, and alike in all of the element's crystals."]}, "run_times": {"this_property": ["HSE06 single point (6 atoms, 512 k-points): 38 s on 16 vCPUs (AMD EPYC).", "HSE06 ΔSCF core-level binding energy from a ground state and a spin-polarised core-hole run (96 atoms, 32 k-points): 36 min on 32 vCPUs (Intel Xeon).", "r²SCAN single point (6 atoms, 512 k-points): 5 s on 4 vCPUs (AMD EPYC).", "r²SCAN ΔSCF core-level binding energy from a ground state and a spin-polarised core-hole run (96 atoms, 32 k-points): 2.3 min on 16 vCPUs (AMD EPYC).", "Together these used 20 vCPU-hours."]}}